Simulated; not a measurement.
{"formula": "NaTi2N3", "space_group": "Cmcm", "property": "orbital make-up of the electronic states", "method": {"name": "r²SCAN, with Löwdin's projections of the states", "program": "our DFT code", "known_error": "In our tests on 61 crystals, our DFT code and VASP agreed within 0.05 eV on a centre and 1 point on a share nine times in ten, but another choice of orbitals often changes a share by 10 to 60% of itself, and typically moves a centre by 0.1 eV, or by 0.3 for an early metal's d and 0.7 for a metal's p."}, "notes": ["Our DFT code projects the states on free atoms' orbitals, made orthogonal by Löwdin's method, and our own script averages over energy, so counts and shares are approximate.", "A shell's centre is the mean energy of the middle 80% of its filled states, over all its element's atoms, and its marks are the means around their 10% and 90% points. Its count includes its share of the bonds, so a formally empty shell has one too.", "What a shell has below the lowest energy that is counted, as in the 2s bands of N, O and F, is left out, so its count can be short.", "Energies are from the valence-band top, and states are counted down to −12 eV. A shell may have gaps between its marks, so its centre is a mean and needn't be a level. Weight in a distant band can pull a mark far out, and the centre too.", "The shares of the highest filled and the lowest empty state are means over any states that are degenerate with them. Those within 0.3 eV can differ, since a flatter band nearby can outweigh that state.", "The rest of the states lies in shells that aren't named, such as most elements' outer s, or in no orbital, as between the atoms. Most metals' empty p shells aren't projected on, so their neighbours' counts and shares take in part of that weight."], "caution": "The crystal's structure or ground state is in some doubt; see the notes after the results.", "structure": {"cell": {"a": 10.39, "b": 6.653, "c": 4.233}, "sites": [["Na", "4c", 0, 0.1331, 0.25], ["Ti", "8g", 0.1677, 0.6571, 0.25], ["N", "4c", 0, 0.7557, 0.25], ["N", "8g", 0.1952, 0.3609, 0.25]], "relaxed_in": "r²SCAN", "starting_structure": "a calculated one, made by putting other elements into a structure from the Materials Project or the Crystallography Open Database and relaxing it with the learned potential PET-OMat"}, "values": {"filled_shells": {"Ti 3d": {"electrons_per_atom": 2.2, "centre_eV": -3.05, "lower_mark_eV": -4.3, "upper_mark_eV": -1.5}, "N 2p": {"electrons_per_atom": 4.2, "centre_eV": -2.72, "lower_mark_eV": -4.2, "upper_mark_eV": -1.0}}, "shares_within_0.3_eV_of_the_valence_band_top_percent": {"N 2p": 86, "Ti 3d": 12, "the rest": 2}, "shares_within_0.3_eV_of_the_conduction_band_bottom_percent": {"Ti 3d": 87, "N 2p": 12, "the rest": 1}, "shares_of_the_highest_filled_state_percent": {"N 2p": 95, "Ti 3d": 3, "the rest": 2}, "shares_of_the_lowest_empty_state_percent": {"Ti 3d": 97, "N 2p": 2, "the rest": 1}}, "ground_state": {"method": "r²SCAN", "program": "our DFT code", "energy_above_hull_meV_per_atom": 73, "magnetic_order": "none"}, "notes_on_the_results": {"notes": ["The remaining notes are on the crystal's structure and ground state.", "The crystal lies 73 meV per atom above another structure of this formula, one from our own calculations in space group P-3m1.", "In r²SCAN, a gap as narrow as this crystal's is often half the real one, or less."]}, "run_times": {"this_property": ["Our DFT code, r²SCAN single point with density of states (12 atoms, 175 k-points, 1,300-point k-mesh for the density of states): 20 s on 16 vCPUs (Intel Xeon)."]}}